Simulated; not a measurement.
{"formula": "BaGe4O9", "space_group": "P321", "property": "point defect", "of": {"defect": "F on O's site", "site": ["O", "6g", 0.1115, 0.7868, 0.6916]}, "method": {"name": "HSE06 supercell at one k-point, with the atoms relaxed from where r²SCAN left them after a search in PBEsol, and corrected for its size, with r²SCAN's changes of energy in a larger supercell of 168 atoms", "program": "VASP 6.6.1, with our DFT code for the band gap and the permittivities, and pydefect 0.10.1 for the correction", "known_error": "Twenty donors' levels were 0.13 eV from measured ones on average, but the eight deeper than 0.1 eV were 0.3 off and the worst 1.2; those tests had no larger supercell and no relaxation in the hybrid."}, "notes": ["Only the nearest neighbours are listed, so longer bonds may be left out. An element's sites are numbered in the order in which the structure lists them.", "The remaining notes are on the crystal's structure and ground state.", "The gap in r²SCAN is typically 20 to 30% too narrow, by our tests."], "caution": "Some of these results are doubtful; see the notes after them.", "structure": {"cell": {"a": 11.649, "c": 4.755}, "sites": [["Ba", "3e", 0.332, 0, 0], ["Ge", "1a", 0, 0, 0], ["Ge", "2d", "1/3", "2/3", 0.1011], ["Ge", "3f", 0.821, 0, 0.5], ["Ge", "6g", 0.1498, 0.6625, 0.5916], ["O", "3f", 0.5179, 0, 0.5], ["O", "6g", 0.0636, 0.1518, 0.2352], ["O", "6g", 0.1115, 0.7868, 0.6916], ["O", "6g", 0.182, 0.5885, 0.8752], ["O", "6g", 0.2502, 0.5137, 0.3256]], "relaxed_in": "r²SCAN", "starting_structure": "a calculated one from the Materials Project"}, "values": {"host_band_gap_eV": 5.26, "stable_charges": [1, -1], "transition_levels": [{"charges": "+1/-1", "above_valence_band_eV": 3.99, "below_conduction_band_eV": 1.27}]}, "ground_state": {"method": "r²SCAN", "program": "our DFT code", "energy_above_hull_meV_per_atom": 0, "magnetic_order": "none"}, "notes_on_the_results": {"notes": ["The perfect crystal gains by a distortion that a defect or a carrier set off in another calculation, so it is probably unstable at 0 K, and these numbers are for the undistorted form.", "Charges from +1 to −1 were calculated, in a supercell of 84 atoms whose images lie 9.5 Å apart. There, at one mean-value k-point, away from Γ, VASP relaxed 37 defect structures with PBEsol, and then, with r²SCAN, the best at each charge that the defect held. A relaxation stops, often at its first step in the second functional, once it is predicted to gain under 4 meV more in the first or 8 meV in the second, and that gain is counted. One that runs out of steps may have up to 50 meV left. The size correction (after Kumagai and Oba) uses a static permittivity of 9.8 to 12.0 by axis. Each of three sites of O had its own search through the charges. The numbers here are for the site O3, on which the defect costs least in r²SCAN, to within 0.05 eV, at a charge of −1. Of the five sites that O has, only three were calculated.", "VASP then relaxed the perfect cell and four of the defect's structures in HSE06, on the same lattice. The perfect cell's atoms moved by up to 0.03 Å, which gained 0.07 eV, and the defect's structures were given the same moves beforehand. The valence-band top is the perfect cell's highest level, moved by r²SCAN's step from its k-point to the true top. The gap of 5.26 eV is HSE06's by our DFT code on r²SCAN's structure, plus the 0.06 eV by which relaxing widened it at the cell's k-point.", "With r²SCAN, VASP also relaxed the states that are stable or nearly so in a larger supercell, of 168 atoms whose images lie 12.6 Å apart, and corrected them likewise. That changed their energies by +0.06 eV at +1, +0.04 eV at 0 and +0.04 eV at −1. HSE06 wasn't run in that cell, and its energies at those charges are given the same changes.", "As the Fermi level rises through the gap, the defect's charge goes from +1 to −1. (+1/−1) lies 3.99 eV above the valence-band top and 1.27 eV below the conduction-band bottom. It takes more than one electron at once (negative U), and there the charge 0 lies 0.63 eV higher.", "Counting from the valence-band top, the study from r²SCAN's energies, in HSE06's gap of 5.20 eV on r²SCAN's structure, has (+1/−1) at 3.87 eV.", "At a charge of +1, it has 2 Ge at 2.01 Å, where O had 2 Ge at 1.78 Å, and lies 0.3 Å off the site. At a charge of −1, it has 1 Ge at 1.85 Å and 1 Ba at 2.60 Å, where O had 2 Ge at 1.78 Å (of which 1 Ge is now 2.84 Å away), and lies 1.3 Å off the site.", "The defect's own relaxation in HSE06 gained 0.02 eV at +1, 0.02 eV at 0 and 0.03 eV at −1.", "The levels on the other sites are only for information, and are from r²SCAN's energies in the first supercell, counted from HSE06's valence-band top. On O5 it costs 0.10 eV less in mid-gap, and has (+1/−1) at 4.04 eV. On O4 it costs 0.04 eV less in mid-gap, and has (+1/0) at 3.94 eV; (0/−1) unsettled at 4.16 eV.", "HSE06 often makes so wide a gap too narrow, by a few tenths of an eV or, in the widest, by over 2 eV, so levels may lie further from one edge or both than is given, and one just inside the true gap may be missed."]}, "run_times": {"this_property": ["Our DFT code, r²SCAN single point (42 atoms, 20 k-points): 28 s on 4 vCPUs (Intel Xeon 6975P-C).", "Our DFT code, HSE06 single point with band energies (42 atoms, 16 k-points, bands at 3 k-points): 3.6 min on 16 vCPUs (AMD EPYC).", "Our DFT code, r²SCAN single point with band energies (42 atoms, 45 k-points, bands at 4 k-points): 58 s on 4 vCPUs (Intel Xeon 6975P-C).", "Our DFT code, r²SCAN DFPT Γ-point phonons, permittivity and Born charges with their ground state (42 atoms, 20 k-points, further k-points of its own for the field's response): 2.7 min on 16 vCPUs (AMD EPYC).", "pydefect, finite-size charge corrections, 47 runs: 2 to 5 s each on 4 vCPUs, summing to 2.1 min.", "Its runs, timed or not, include those on the perfect crystal, and the semilocal search for the defect's structures."]}}